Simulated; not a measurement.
{"formula": "NiRh2", "space_group": "Cmcm", "property": "magnetocrystalline anisotropy and orbital moments", "method": {"name": "r²SCAN with spin–orbit coupling, in the projected form, by second variation, summed by tetrahedra", "program": "dft", "known_error": "On 20 ferromagnetic metals in our tests, given their measured structures and orders, it had the measured easy direction for 16 and the anisotropy constant within a factor of two for 10, but another order can reverse its sign. r²SCAN has no unique form for spins that can tilt. On 60 random magnets with small cells, in the DFT code but with smearing, older PAW data and coarser k-meshes, the spin–orbit part in its multicollinear form, which we trust less, differed from the projected form's by a median of 21%, and had the other sign for 6. In the projected form, second variation came within 10% of self-consistent runs for 56 of the 58 of those that had both."}, "notes": ["The anisotropy field is 2K/M, the magnetic hardness is √(K/μ₀M²), and the bound on the energy product is for a coercivity as large as that field.", "The anisotropy is for 0 K, and includes the dipolar energy. We haven't tested the orbital moments against measurements.", "An element's sites are numbered as they come in the structure.", "The remaining notes are on the crystal's structure and ground state.", "r²SCAN can give a metal moments that are too large, or that the real one lacks, and can choose the wrong order."], "structure": {"cell": {"a": 3.712, "b": 11.225, "c": 3.718}, "sites": [["Ni", "4c", 0, 0.0807, 0.25], ["Rh", "4c", 0, 0.4186, 0.25], ["Rh", "4c", 0, 0.752, 0.25]], "relaxed_in": "r²SCAN", "starting_structure": "a calculated one from the Alexandria database"}, "values": {"anisotropy_constant_MJ_per_m3": 0.61, "anisotropy_energy_meV_per_magnetic_atom": 0.049, "easy_axis": "b", "hard_axis": "c", "direction_is_clear_of_the_k_point_error": true, "anisotropy_field_T": 2.3, "magnetic_hardness_parameter": 1.32, "bound_on_the_energy_product_kJ_per_m3": 88, "spin_magnetisation_T": 0.66, "orbital_moments_μB": {"spins along b": {"Ni": 0.061, "Rh1": 0.039, "Rh2": 0.044}, "spins along a": {"Ni": 0.064, "Rh1": 0.038, "Rh2": 0.043}}}, "ground_state": {"method": "r²SCAN", "program": "dft", "energy_above_hull_meV_per_atom": 39, "magnetic_order": "ferromagnetic"}, "notes_on_the_results": {"notes": ["Spin–orbit coupling is added to the collinear state by second variation. In r²SCAN the spin moments within atomic spheres are Ni 0.97, Rh1 0.68, Rh2 0.67 μB. The magnetic atoms are taken to be those of Ni, Rh1 and Rh2.", "The easiest direction is b. Spins along a cost 0.049 meV per magnetic atom more, and along c, the hardest, 0.204. The barrier between the first two is K = 0.61 MJ/m³, to within about 0.06 from the k-points and how they are summed.", "In meV per magnetic atom, the energy along a less that along b is made of +0.0390 from spin–orbit coupling in second variation with smearing, +0.0102 from removing the smearing and +0.0000 from the dipolar fields between the atoms (without a sample's shape). Half the change in each element's spin–orbit energy is Ni +0.0263, Rh +0.0192. That splits what two elements cause together equally between them, and would add up to the first part if second order were exact.", "Orbital moments are means over a site's atoms, projected on orthogonalised (Löwdin) atomic orbitals, in second variation, and positive where parallel to the atom's spin.", "The dipolar part is summed over the spin density of the run without spin–orbit coupling. It leaves out each atom's field on itself, taking an atom to be all the points that lie nearest to it.", "In its projected form, r²SCAN sees the spin density only along the direction that is being tested, so a tilt of the spins away from that direction has no exchange field.", "The finest k-mesh has 15,552 points. The directions' energies are summed on it by tetrahedra, which have no smearing but converge more slowly with the k-mesh. The density, the spin and orbital moments and the elements' shares have a Gaussian smearing of 0.1 eV. The PAW data and the cutoff, of 528 eV, are the defaults of the DFT code."]}, "run_times": {"this_property": ["r²SCAN single point (6 atoms, 576 k-points, spin-polarised): 17 s on 4 vCPUs (Intel Xeon).", "NumPy and SciPy, dipolar sum over the spin density: 2 s on 4 vCPUs (Intel Xeon).", "r²SCAN single point with force-theorem magnetic anisotropy, continued from the converged state, 2 runs (6 atoms, 576 k-points, spin-polarised): 2.5 min (4,608-point k-mesh for the non-self-consistent bands) and 5.9 min (15,552-point k-mesh for the non-self-consistent bands) on 4 vCPUs (Intel Xeon).", "Together these used 35 vCPU-minutes."]}}